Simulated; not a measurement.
{"material": "amorphous Sn₅₂Ga₂₄Zn₂₄ oxide", "family": "amorphous oxide semiconductors", "design": {"base": "Sn", "second": "Ga", "second_percent": 24, "third": "Zn", "third_percent": 24, "fourth": null, "fourth_percent": 0}, "nominal_atomic_percent": {"Ga": 9.09, "O": 62.12, "Sn": 19.7, "Zn": 9.09}, "method": "One cell of this glass, which learned potentials quenched from the melt and DFT then relaxed. One cell's values scatter about the glass's. Springs kept the hot anions from pairing. So fast a quench leaves more disorder than a real glass has, and the composition may really crystallise or unmix. VASP then calculated the cells in r²SCAN+rVV10 at one k-point, without spin. A learned potential proposes how the ions follow a strain or a field, and directions in which it slides are pinned. That can leave one cell's modulus a fifth too high. The moduli are Voigt's averages, an upper bound. Neighbours are counted within 1.32 times the cation's usual distance to its three nearest anions, and their means are over the cations. The mean bond length averages each kind of bond's median. The formation energy is from the elements' crystals and molecules, with no correction. The electrons' responses are plain r²SCAN's. The spectrum is of independent electrons on a finer mesh, with the empty bands raised by HSE06's shift. Tauc's line is fitted where α is 30,000 to 200,000 per cm, and no gap is given where it ends well below the cells' lowest transitions. The index is at 633 nm, from ε∞ in a finite field, with that spectrum's dispersion.", "check_against_measurements": {"summary": "Against measurements on dense films and bulk glasses of oxides and oxynitrides, this method's mean error, and its root-mean-square error in a change, were: density 1% low and 5% (45 cases); Young's modulus 18% low and 21% (29 cases); index 1% high and 3% (34 cases); dielectric constant κ 3% low and 37% (76 cases); Tauc gap 13% low and 23% (31 cases, and 1 with no value). Over amorphous materials of all sorts, they were 1% high and 2% for 50 bond lengths, and 1% high and 13% for 53 coordination numbers. No formation energy or thermal conductivity was compared.", "properties": {"density": {"bar": "met", "least_change_taken_as_resolved": "12%"}, "Young's modulus": {"bar": "missed, with an error in a change of 21% (23% among films), against a bar of 11% and 64% for predicting no change", "least_change_taken_as_resolved": "26%"}, "refractive index": {"bar": "missed, with an error in a change of 4.1% among films, against a bar of 3.5% and 19% for predicting no change", "least_change_taken_as_resolved": "7%"}, "dielectric constant κ": {"bar": "missed, with an error in a change of 37% (45% among films), against a bar of 15% and 90% for predicting no change", "least_change_taken_as_resolved": "57%"}, "mean bond length": {"bar": "missed, with an error in a change of 2.7% among films, against a bar of 2% and 22% for predicting no change", "least_change_taken_as_resolved": "4%"}, "mean coordination number": {"bar": "missed, with an error in a change of 13% (15% among films), against a bar of 10% and 69% for predicting no change", "least_change_taken_as_resolved": "17%"}}}, "atoms_in_the_cell": {"Ga": 10, "O": 62, "Sn": 19, "Zn": 9}, "density_g_per_cm3": 6.196, "youngs_modulus_gpa": 128.808, "mean_coordination": 5.211, "mean_bond_length_angstrom": 2.018, "formation_energy_ev_per_atom": -1.786, "bulk_modulus_gpa": 118.642, "shear_modulus_gpa": 48.826, "failures": [], "structure_from_the_learned_potential": {"cubic_cell_side_angstrom": 10.682, "positions_angstrom": {"Ga": [[2.839, 9.459, 1.486], [8.687, 9.192, 5.322], [6.484, 0.563, 0.537], [2.121, 6.69, 0.402], [9.56, 6.041, 5.38], [2.718, 1.424, 0.709], [2.302, 2.852, 7.52], [7.193, 0.644, 6.456], [5.474, 1.879, 8.033], [7.926, 2.676, 10.049]], "O": [[0.784, 8.107, 7.72], [6.353, 1.796, 9.639], [3.169, 10.022, 5.464], [1.522, 0.067, 7.53], [4.067, 2.651, 0.557], [10.297, 10.217, 5.545], [5.177, 10.16, 10.674], [0.188, 5.012, 8.64], [5.209, 0.637, 4.258], [6.353, 2.336, 6.435], [7.316, 3.965, 0.692], [0.9, 1.938, 1.01], [5.764, 8.002, 8.034], [5.802, 5.269, 5.898], [3.103, 7.49, 6.207], [0.648, 6.082, 5.754], [3.96, 8.573, 2.989], [5.535, 0.106, 7.381], [6.352, 1.745, 1.991], [8.919, 2.882, 3.477], [3.568, 7.904, 0.555], [2.82, 6.044, 9.193], [2.99, 2.335, 5.819], [6.617, 4.305, 3.403], [10.239, 4.121, 1.524], [8.783, 4.505, 6.052], [9.188, 8.729, 3.5], [5.371, 5.336, 9.331], [7.587, 10.637, 4.73], [4.674, 5.071, 1.216], [1.147, 8.485, 4.408], [2.685, 4.656, 6.785], [8.446, 6.253, 1.13], [8.382, 6.897, 9.006], [0.907, 9.681, 1.693], [8.32, 9.831, 7.14], [8.315, 7.397, 5.822], [9.78, 2.676, 9.564], [9.419, 5.836, 3.552], [3.463, 8.935, 8.556], [2.486, 10.492, 10.532], [1.15, 3.981, 3.771], [2.106, 2.916, 9.419], [0.456, 2.538, 7.109], [6.292, 7.392, 0.334], [7.839, 4.164, 8.816], [6.937, 9.874, 2.086], [1.767, 6.899, 2.306], [5.767, 8.582, 5.386], [6.464, 7.459, 3.142], [1.992, 4.823, 0.596], [10.449, 10.419, 9.352], [8.666, 1.729, 7.275], [1.235, 1.058, 3.913], [9.062, 8.95, 0.508], [4.215, 3.192, 8.226], [3.705, 5.701, 3.988], [3.794, 2.913, 3.446], [0.938, 7.869, 10.32], [3.29, 0.434, 2.229], [8.318, 1.039, 0.303], [9.696, 0.65, 2.544]], "Sn": [[1.628, 6.267, 7.511], [8.364, 4.559, 2.395], [5.722, 9.554, 3.645], [7.207, 5.689, 10.117], [3.289, 1.005, 4.274], [2.728, 7.385, 4.145], [2.872, 4.115, 4.806], [0.139, 2.476, 2.907], [10.032, 0.043, 0.597], [0.18, 9.956, 3.535], [5.261, 3.389, 2.149], [3.726, 4.308, 10.078], [4.446, 9.113, 6.786], [0.537, 3.748, 10.393], [9.509, 3.686, 7.699], [4.995, 8.431, 9.83], [10.274, 0.605, 7.386], [7.985, 8.093, 1.929], [1.583, 9.427, 9.096]], "Zn": [[7.669, 8.078, 7.697], [9.809, 7.61, 9.939], [4.984, 6.839, 1.901], [1.452, 9.216, 6.184], [5.0, 4.991, 7.493], [7.811, 1.196, 3.181], [6.418, 6.768, 5.025], [6.984, 3.833, 5.415], [0.519, 5.577, 2.763]]}}, "structure_relaxed_by_dft": {"cubic_cell_side_angstrom": 10.671, "positions_angstrom": {"Ga": [[2.84, 9.443, 1.48], [8.677, 9.183, 5.32], [6.473, 0.557, 0.542], [2.127, 6.673, 0.405], [9.561, 6.037, 5.365], [2.72, 1.421, 0.703], [2.298, 2.842, 7.514], [7.175, 0.642, 6.451], [5.463, 1.882, 8.02], [7.914, 2.67, 10.039]], "O": [[0.769, 8.098, 7.703], [6.336, 1.789, 9.631], [3.173, 10.006, 5.455], [1.527, 0.075, 7.524], [4.073, 2.649, 0.555], [10.282, 10.23, 5.539], [5.156, 10.146, 10.659], [0.189, 5.014, 8.63], [5.21, 0.649, 4.264], [6.336, 2.341, 6.416], [7.299, 3.965, 0.691], [0.899, 1.941, 1.007], [5.77, 7.991, 8.026], [5.786, 5.262, 5.888], [3.098, 7.476, 6.211], [0.67, 6.064, 5.734], [3.959, 8.556, 2.995], [5.515, 0.101, 7.37], [6.342, 1.747, 1.997], [8.913, 2.891, 3.478], [3.58, 7.883, 0.557], [2.808, 6.021, 9.188], [2.985, 2.327, 5.814], [6.61, 4.319, 3.397], [10.227, 4.125, 1.516], [8.774, 4.501, 6.04], [9.176, 8.721, 3.49], [5.358, 5.34, 9.318], [7.569, 10.621, 4.718], [4.667, 5.074, 1.214], [1.14, 8.476, 4.411], [2.688, 4.656, 6.781], [8.461, 6.248, 1.108], [8.382, 6.874, 8.988], [0.905, 9.673, 1.693], [8.317, 9.831, 7.147], [8.317, 7.387, 5.827], [9.774, 2.673, 9.552], [9.402, 5.847, 3.536], [3.453, 8.905, 8.553], [2.481, 10.477, 10.512], [1.138, 3.973, 3.776], [2.097, 2.901, 9.418], [0.451, 2.54, 7.093], [6.3, 7.387, 0.336], [7.827, 4.163, 8.8], [6.917, 9.858, 2.068], [1.772, 6.899, 2.307], [5.763, 8.567, 5.382], [6.474, 7.437, 3.144], [1.998, 4.803, 0.611], [10.439, 10.418, 9.338], [8.652, 1.739, 7.269], [1.236, 1.058, 3.909], [9.058, 8.938, 0.504], [4.201, 3.195, 8.224], [3.702, 5.695, 3.978], [3.79, 2.92, 3.443], [0.944, 7.854, 10.306], [3.295, 0.433, 2.231], [8.312, 1.035, 0.305], [9.68, 0.652, 2.545]], "Sn": [[1.628, 6.269, 7.504], [8.357, 4.56, 2.385], [5.718, 9.551, 3.646], [7.195, 5.684, 10.095], [3.289, 1.006, 4.269], [2.721, 7.376, 4.148], [2.863, 4.113, 4.801], [0.136, 2.469, 2.897], [10.023, 0.039, 0.595], [0.175, 9.945, 3.534], [5.256, 3.392, 2.147], [3.728, 4.302, 10.069], [4.44, 9.094, 6.784], [0.537, 3.747, 10.38], [9.495, 3.686, 7.69], [4.996, 8.413, 9.82], [10.261, 0.61, 7.381], [7.975, 8.08, 1.919], [1.576, 9.411, 9.083]], "Zn": [[7.68, 8.071, 7.698], [9.801, 7.566, 9.954], [4.973, 6.83, 1.923], [1.453, 9.221, 6.177], [4.958, 4.999, 7.475], [7.801, 1.208, 3.184], [6.432, 6.753, 5.024], [6.978, 3.832, 5.399], [0.522, 5.57, 2.752]]}}, "run_times": ["melt and quench on the learned potential PET-MAD-S 1.6 (with VASP's single points, to correct its pressure), 6 runs (98 to 103 atoms): 2,459 to 3,902 s each on 16 vCPUs (AMD EPYC).", "r²SCAN+rVV10 relaxation in VASP, 6 runs (98 to 103 atoms): 512 to 2,672 s each on 16 vCPUs (AMD EPYC, Intel Xeon).", "r²SCAN response to a field in VASP, 4 runs (98 to 103 atoms): 2,376 to 3,577 s each on 16 vCPUs (AMD EPYC).", "r²SCAN+rVV10 force constants in VASP, 4 runs (98 to 103 atoms): 1,237 to 2,150 s each on 16 vCPUs (AMD EPYC, Intel Xeon).", "r²SCAN+rVV10 elastic constants in VASP, 6 runs (98 to 103 atoms): 1,763 to 2,671 s each on 16 vCPUs (AMD EPYC, Intel Xeon).", "HSE06 levels in VASP, 4 runs (98 to 103 atoms): 199 to 369 s each on 16 vCPUs (AMD EPYC, Intel Xeon).", "r²SCAN optical spectrum in VASP, 4 runs (98 to 103 atoms): 1,297 to 2,186 s each on 16 vCPUs (AMD EPYC)."]}